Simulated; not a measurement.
{"material": "A free film of monoclinic (P2₁/c) ZrO2 with (-111) faces, 6 layers of cations thick, at its crystal's own lattice, with 2 × (H2O taken up) on each face of the cell, doped with 1 × (2 Y for Zr and 1 O vacancy) in the cell", "series": ["A free film of monoclinic (P2₁/c) ZrO2 with (-111) faces, 6 layers of cations thick, at its crystal's own lattice, with both faces ended alike, doped with 1 × (2 Y for Zr and 1 O vacancy) in the cell. What changes is the ending.", "A free film of a compound in the phase monoclinic (P2₁/c) with (-111) faces, 6 layers of cations thick, at its crystal's own lattice, with 2 × (H2O taken up) on each face of the cell, doped with 1 × (2 Y for the host's cation and 1 O vacancy) in the cell. What changes is the compound.", "A free film of monoclinic (P2₁/c) ZrO2 with (-111) faces, 6 layers of cations thick, at its crystal's own lattice, with 2 × (H2O taken up) on each face of the cell, doped with 1 × (a dopant's neutral group) in the cell. What changes is the dopant.", "A free film of ZrO2, 6 layers of cations thick, with 4 in each, at its crystal's own lattice, with 2 × (H2O taken up) on each face of the cell, doped with 1 × (2 Y for Zr and 1 O vacancy) in the cell. What changes is the phase and its face."], "method": "Plane-wave PAW DFT in VASP 6.6.1, with static nuclei and a 600 eV cutoff, on a neutral periodic film of Zr22Y2O51H8 with 14 Å of vacuum and a dipole correction. It was cut from the crystal's r²SCAN+rVV10 structure (indexed on a cell of 5.130, 5.234 and 5.291 Å at 90.0°, 99.1° and 90.0°), with a face of 6.760 × 7.328 Å at 63.6°. Energies are on a 1×2 k-mesh that is shifted off Γ. Levels are on a 2×2 one with Γ, which can miss a band's edge, and so are HSE06's energies, as differences from r²SCAN+rVV10's. One-shot HSE06 is HSE06's energy and levels on r²SCAN+rVV10's orbitals, without self-consistency. There is no vibrational energy, substrate or electrode. The cell has 24 cation sites, 4 in each layer, so the dopants aren't dilute. At each depth the learned potential PET-MAD, with an electrostatic term of ours, searched their sites and surroundings, from the undoped film's r²SCAN+rVV10 structure. The dopants stay in the named layers of cations, or for an anion beside them, and anything that only balances their charge may lie about a layer further. The middle is only 2 layers under a face's, so it isn't the bulk. It is both central layers, which dopants may share, so the sign of the vacuum's step there can depend on which the search took. The faces' water and hydroxyls start as in the undoped film. Their protons may move, and their O may be replaced or taken, but they weren't otherwise searched again. A vacancy is the undoped film's site that ends empty, so one at an adsorbed water's or hydroxyl's place means that this has filled the vacancy in the lattice. r²SCAN+rVV10 relaxed the lowest few, with every atom free and steps from PET-MAD, and the other functionals' values are single points on the lowest that keeps the phase, or failing that the lowest. For the solution energy the undoped film takes up 2 cations of bixbyite Y2O3 and gives off 2 cations of monoclinic ZrO2. By our own mark, a doped film keeps its phase if the bonds of the half of its cations that lie furthest from the dopants are, as vectors, within 0.16 Å of the undoped film's on average.", "known_errors": ["r²SCAN+rVV10's segregation energies, against 4 estimated from annealed surfaces (Y in ZrO2 and Al2O3, Ca in MgO and Mg in Al2O3): 143% off on average (our mark is 50%), and 3 are too large in size; 4 of 4 have the right sign. This missed our marks. Their trends across dopants, and the solution energies, are unchecked.", "The crystals' ionisation energies in HSE06, one-shot or self-consistent, against 9 from photoemission on oxides and GaN: 7% off on average (our mark is 10%), and 3 are too large in size; the changes between them are 71% off (mark 50%), and 24 of 27 go the right way. This missed our marks.", "A search with twice the effort, from another seed, found a lower form, by over 0.05 eV a cell, in 3 of 35 of the dopants' depths that keep their phase. The largest gain was 1.05 eV a cell, or 70% of their mean solution energy.", "With hydrogen on the faces, the levels depend on which of several nearly tied arrangements is lowest. In 33 of our first 94 watered films with several forms, those within 0.1 eV of each other differed by over 0.5 eV in the vacuum's step, and by up to 1.9 eV, or 30% of an ionisation energy.", "In PBEsol, Quantum ESPRESSO's energies for each area differ from VASP's by 1.1% on average, in 82 of our bare films.", "On average over the 319 of our bare ZrO2 films that had both, one-shot HSE06 differs from self-consistent HSE06 by 0.2% in the energy for each area, +0.05 eV (+0.6%) in the ionisation energy and +0.12 eV (+2.4%) in the gap.", "A dopant's own empty level may be further off. One-shot gaps are wider than self-consistent ones by 10% in TiO2, 32% in CeO2, and within 5% of them in our other compounds that had both.", "A doped film often has several nearly tied forms, and which is lowest can change the vacuum's step by 1 eV, or as much as its whole size."], "thickness_at_the_crystal's_density_nm": 1.9, "segregation_energy_eV_per_Y": {"about": "The film's energy with the dopants there, over that with them in its middle.", "in the top layer": {"r²SCAN+rVV10": -0.884, "r²SCAN": -0.863, "PBEsol": -0.808, "LDA": -0.829, "one-shot HSE06": -0.857, "methods_agree_on_the_sign": "yes"}, "in the second layer": {"r²SCAN+rVV10": -0.209, "r²SCAN": -0.208, "PBEsol": -0.213, "LDA": -0.229, "one-shot HSE06": -0.215, "methods_agree_on_the_sign": "yes"}}, "about_the_edges": "Against the vacuum beside each face. The film's own edges are its last filled and first empty levels, wherever in the film they lie.", "the_undoped_film's_own_edges_eV": {"r²SCAN+rVV10": {"top": {"ionisation_energy": 6.61, "electron_affinity": 2.41}, "bottom": {"ionisation_energy": 6.61, "electron_affinity": 2.41}, "gap": 4.2}, "one-shot HSE06": {"top": {"ionisation_energy": 7.34, "electron_affinity": 1.97}, "bottom": {"ionisation_energy": 7.34, "electron_affinity": 1.97}, "gap": 5.37}}, "about_the_sites": "Coordinations are Hoppe's effective ones, with their weighted bond lengths, and charges are Bader's. A vacancy's place is the undoped film's O site that is left over when the others are paired with the doped film's anions. Those often move so that two or more sites share the vacancy, and another of them, a few Å away, could then as well have been given.", "with_the_dopants": {"in the top layer": {"search": "PET-MAD relaxed 1546 starts, of which 0 left the phase, and r²SCAN+rVV10 relaxed 3. Of PET-MAD's starts, 3 came from the forms that like dopants or hosts take. The others ended +0.02 and +0.06 eV from this one.", "r²SCAN+rVV10_change_in_the_bonds_far_from_them_A": 0.01, "that_change_in_each_layer_from_the_top_A": [0.37, 0.08, 0.03, 0.02, 0.01, 0.0], "solution_energy_eV_per_Y": {"r²SCAN+rVV10": -0.191, "r²SCAN": -0.158, "PBEsol": -0.169, "LDA": -0.228, "one-shot HSE06": -0.171, "methods_agree_on_the_sign": "yes"}, "change_from_the_undoped_film_in_the_top's_vacuum_over_the_bottom's_eV": {"r²SCAN+rVV10": -1.45, "r²SCAN": -1.46, "PBEsol": -1.4, "LDA": -1.41}, "the_film's_own_edges_eV": {"r²SCAN+rVV10": {"top": {"ionisation_energy": 5.19, "electron_affinity": 0.97}, "bottom": {"ionisation_energy": 6.64, "electron_affinity": 2.42}, "gap": 4.22}, "one-shot HSE06": {"top": {"ionisation_energy": 5.92, "electron_affinity": 0.75}, "bottom": {"ionisation_energy": 7.37, "electron_affinity": 2.2}, "gap": 5.17}}, "r²SCAN+rVV10_sites": [{"what": "Y", "depth_under_the_top_layer_A": -0.24, "coordination": 6.2, "bond_A": 2.292, "bader_charge_e": 2.23}, {"what": "Y", "depth_under_the_top_layer_A": -0.42, "distances_to_those_before_A": [3.61], "coordination": 5.8, "bond_A": 2.257, "bader_charge_e": 2.24}, {"what": "O vacancy", "depth_under_the_top_layer_A": -2.01, "distances_to_those_before_A": [3.8, 3.9]}]}, "in the second layer": {"search": "PET-MAD relaxed 1577 starts, of which 0 left the phase, and r²SCAN+rVV10 relaxed 5. Of PET-MAD's starts, 2 came from the forms that like dopants or hosts take. The others ended +0.04, +0.04, +0.16 and +0.23 eV from this one.", "r²SCAN+rVV10_change_in_the_bonds_far_from_them_A": 0.07, "that_change_in_each_layer_from_the_top_A": [0.48, 0.46, 0.2, 0.11, 0.06, 0.04], "solution_energy_eV_per_Y": {"r²SCAN+rVV10": 0.484, "r²SCAN": 0.496, "PBEsol": 0.425, "LDA": 0.372, "one-shot HSE06": 0.472, "methods_agree_on_the_sign": "yes"}, "change_from_the_undoped_film_in_the_top's_vacuum_over_the_bottom's_eV": {"r²SCAN+rVV10": -0.39, "r²SCAN": -0.39, "PBEsol": -0.39, "LDA": -0.39}, "the_film's_own_edges_eV": {"r²SCAN+rVV10": {"top": {"ionisation_energy": 6.22, "electron_affinity": 1.96}, "bottom": {"ionisation_energy": 6.61, "electron_affinity": 2.35}, "gap": 4.26}, "one-shot HSE06": {"top": {"ionisation_energy": 6.96, "electron_affinity": 1.52}, "bottom": {"ionisation_energy": 7.35, "electron_affinity": 1.91}, "gap": 5.44}}, "r²SCAN+rVV10_sites": [{"what": "Y", "depth_under_the_top_layer_A": 3.06, "coordination": 7.0, "bond_A": 2.32, "bader_charge_e": 2.25}, {"what": "Y", "depth_under_the_top_layer_A": 2.75, "distances_to_those_before_A": [3.67], "coordination": 6.8, "bond_A": 2.303, "bader_charge_e": 2.25}, {"what": "O vacancy", "depth_under_the_top_layer_A": 1.24, "distances_to_those_before_A": [3.74, 3.48]}]}, "in the middle": {"search": "PET-MAD relaxed 846 starts, of which 4 left the phase, and r²SCAN+rVV10 relaxed 3. Of PET-MAD's starts, 6 came from the forms that like dopants or hosts take. The others ended +0.01 and +0.24 eV from this one.", "r²SCAN+rVV10_change_in_the_bonds_far_from_them_A": 0.05, "that_change_in_each_layer_from_the_top_A": [0.01, 0.02, 0.06, 0.47, 0.22, 0.12], "solution_energy_eV_per_Y": {"r²SCAN+rVV10": 0.693, "r²SCAN": 0.704, "PBEsol": 0.639, "LDA": 0.601, "one-shot HSE06": 0.686, "methods_agree_on_the_sign": "yes"}, "change_from_the_undoped_film_in_the_top's_vacuum_over_the_bottom's_eV": {"r²SCAN+rVV10": 0.43, "r²SCAN": 0.43, "PBEsol": 0.39, "LDA": 0.39}, "the_film's_own_edges_eV": {"r²SCAN+rVV10": {"top": {"ionisation_energy": 6.66, "electron_affinity": 2.78}, "bottom": {"ionisation_energy": 6.22, "electron_affinity": 2.34}, "gap": 3.88}, "one-shot HSE06": {"top": {"ionisation_energy": 7.4, "electron_affinity": 2.35}, "bottom": {"ionisation_energy": 6.96, "electron_affinity": 1.91}, "gap": 5.05}}, "r²SCAN+rVV10_sites": [{"what": "Y", "depth_under_the_top_layer_A": 9.45, "coordination": 6.0, "bond_A": 2.245, "bader_charge_e": 2.23}, {"what": "Y", "depth_under_the_top_layer_A": 9.26, "distances_to_those_before_A": [3.57], "coordination": 6.9, "bond_A": 2.301, "bader_charge_e": 2.24}, {"what": "O vacancy", "depth_under_the_top_layer_A": 9.71, "distances_to_those_before_A": [1.98, 3.68]}]}}, "r²SCAN+rVV10_structure_with_the_dopants_in_the_top_layer": {"cell_A": [[6.76, 0.0, 0.0], [3.255, 6.566, 0.0], [0.0, 0.0, 35.5]], "fractional_positions": {"H": "0.6128 0.4516 0.8031; 0.6601 0.5994 0.7773; 0.5007 0.9450 0.7738; 0.0421 0.2448 0.7668; 0.0082 0.5272 0.2192; 0.4820 0.1856 0.2026; 0.7336 0.0328 0.2010; 0.1750 0.1291 0.1969", "O": "0.7232 0.4543 0.7863; 0.5167 0.8332 0.7578; 0.1081 0.1895 0.7427; 0.3374 0.5112 0.7409; 0.8377 0.9881 0.7404; 0.8207 0.5440 0.7155; 0.4779 0.1800 0.6956; 0.0450 0.7104 0.6876; 0.4151 0.8322 0.6816; 0.8017 0.2308 0.6627; 0.1470 0.3624 0.6503; 0.7092 0.8846 0.6441; 0.3922 0.5310 0.6335; 0.1162 0.9050 0.6186; 0.7966 0.5543 0.6073; 0.3560 0.0782 0.6023; 0.7122 0.2036 0.5911; 0.1029 0.5951 0.5715; 0.4559 0.7249 0.5613; 0.0140 0.2483 0.5556; 0.6994 0.8963 0.5443; 0.4214 0.2695 0.5303; 0.1035 0.9175 0.5183; 0.6632 0.4412 0.5123; 0.0176 0.5679 0.5016; 0.4063 0.9648 0.4834; 0.7608 0.0912 0.4723; 0.3214 0.6128 0.4664; 0.0040 0.2608 0.4539; 0.7265 0.6357 0.4414; 0.4095 0.2835 0.4285; 0.9686 0.8069 0.4236; 0.3261 0.9291 0.4133; 0.7079 0.3369 0.3932; 0.0649 0.4589 0.3829; 0.6249 0.9797 0.3777; 0.3095 0.6263 0.3635; 0.0322 0.0029 0.3542; 0.7122 0.6520 0.3392; 0.2707 0.1755 0.3342; 0.6410 0.2808 0.3230; 0.0072 0.7093 0.3046; 0.3680 0.8333 0.2954; 0.9268 0.3548 0.2876; 0.6058 0.9933 0.2694; 0.3344 0.3765 0.2672; 0.0256 0.0110 0.2516; 0.5651 0.5520 0.2474; 0.9514 0.6597 0.2314; 0.2411 0.1949 0.2124; 0.6354 0.1765 0.2036", "Y": "0.2023 0.8436 0.7280; 0.6962 0.3111 0.7231", "Zr": "0.1603 0.4105 0.7086; 0.7017 0.8507 0.7052; 0.5157 0.2192 0.6358; 0.0342 0.6711 0.6270; 0.4704 0.7707 0.6248; 0.9913 0.2173 0.6170; 0.8160 0.5846 0.5464; 0.3414 0.0325 0.5398; 0.7771 0.1338 0.5345; 0.3035 0.5807 0.5270; 0.1225 0.9502 0.4577; 0.6476 0.3979 0.4497; 0.0828 0.4989 0.4454; 0.6069 0.9467 0.4385; 0.4282 0.3170 0.3676; 0.9511 0.7651 0.3615; 0.3857 0.8687 0.3568; 0.9127 0.3127 0.3484; 0.7214 0.6896 0.2789; 0.2468 0.1379 0.2705; 0.6914 0.2406 0.2655; 0.2145 0.6879 0.2627"}}, "run_times": ["a crystal's r²SCAN+rVV10 relaxation in VASP, with steps from PET-MAD (12 atoms): 274 s on 16 vCPUs (AMD EPYC).", "a search of the faces with the learned potential PET-MAD, 4 runs (72 to 84 atoms): 107 to 544 s each on 16 vCPUs (AMD EPYC, Intel Xeon).", "a film's r²SCAN+rVV10 relaxation in VASP, with steps from PET-MAD, 15 runs (72 to 84 atoms): 894 to 4,567 s each on 16 vCPUs (AMD EPYC, Intel Xeon).", "a search of the dopants' sites with the learned potential PET-MAD, 16 runs (83 atoms): 321 to 1,424 s each on 32 vCPUs (AMD EPYC, Intel Xeon).", "a search of the dopants' sites with the learned potential PET-MAD, 3 runs (83 atoms): 94 to 251 s each on 8 vCPUs (AMD EPYC).", "a film's single points in VASP, in r²SCAN+rVV10, r²SCAN, PBEsol and the LDA, with Bader's charges by critic2, 4 runs (83 to 84 atoms): 2,309 to 2,416 s each on 16 vCPUs (AMD EPYC, Intel Xeon).", "a film's one-shot HSE06 single point in VASP, after one in r²SCAN+rVV10, 4 runs (83 to 84 atoms): 1,216 to 1,722 s each on 32 vCPUs (AMD EPYC, Intel Xeon).", "a crystal's single points in VASP, in r²SCAN+rVV10, r²SCAN, PBEsol and the LDA, with Bader's charges by critic2 (12 atoms): 253 s on 8 vCPUs (AMD EPYC).", "a crystal's one-shot HSE06 single point in VASP, after one in r²SCAN+rVV10, 2 runs (12 atoms): 197 to 276 s each on 8 vCPUs (AMD EPYC).", "a crystal's r²SCAN+rVV10 relaxation in VASP, with steps from PET-MAD (40 atoms): 1,171 s on 32 vCPUs (AMD EPYC).", "a crystal's single points in VASP, in r²SCAN+rVV10, r²SCAN, PBEsol and the LDA, with Bader's charges by critic2 (40 atoms): 1,337 s on 32 vCPUs (AMD EPYC).", "a crystal's one-shot HSE06 single point in VASP, after one in r²SCAN+rVV10 (40 atoms): 751 s on 16 vCPUs (AMD EPYC).", "a crystal's single points in VASP, in r²SCAN+rVV10, r²SCAN, PBEsol and the LDA, with Bader's charges by critic2 (12 atoms): 179 s on 16 vCPUs (AMD EPYC)."]}